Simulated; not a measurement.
{"formula": "C13H15ClN2O4", "space_group": "P-1", "property": "electric field gradients and quadrupole couplings", "method": {"name": "r²SCAN+rVV10", "program": "dft", "known_error": "In our tests on 74 crystals, 83 quadrupole couplings of various elements lay typically 10% from the measured ones, and within 25% four times in five, though small ones can be far off."}, "notes": ["The gradients are for atoms at rest. Vzz is the tensor's principal value of largest size. A coupling is the size of eQVzz/h, for the isotope's tabulated quadrupole moment Q (Stone, IAEA, INDC(NDS)-0833, 2021). A site's number counts its element's sites in the structure's order.", "Our tests had no ²H, and no ¹⁴N in a molecule. Where water or a CH₃, NH₃ or NH₄ group turns, a measured coupling is an average, and can be far smaller."], "caution": "Some of these results are doubtful; see the notes after them.", "values": {"sites": {"C1": {"Vzz_1e21_V_per_m2": 0.9, "asymmetry": 0.43}, "C2": {"Vzz_1e21_V_per_m2": 2.87, "asymmetry": 0.96}, "C3": {"Vzz_1e21_V_per_m2": 4.74, "asymmetry": 0.13}, "C4": {"Vzz_1e21_V_per_m2": 4.21, "asymmetry": 0.1}, "C5": {"Vzz_1e21_V_per_m2": 5.12, "asymmetry": 0.11}, "C6": {"Vzz_1e21_V_per_m2": 0.58, "asymmetry": 0.37}, "C7": {"Vzz_1e21_V_per_m2": -2.4, "asymmetry": 0.52}, "C8": {"Vzz_1e21_V_per_m2": 2.45, "asymmetry": 0.35}, "C9": {"Vzz_1e21_V_per_m2": -3.14, "asymmetry": 0.34}, "C10": {"Vzz_1e21_V_per_m2": 2.51, "asymmetry": 0.17}, "C11": {"Vzz_1e21_V_per_m2": 3.02, "asymmetry": 0.06}, "C12": {"Vzz_1e21_V_per_m2": 4.7, "asymmetry": 0.06}, "C13": {"Vzz_1e21_V_per_m2": 2.25, "asymmetry": 0.36}, "H1": {"Vzz_1e21_V_per_m2": 2.73, "asymmetry": 0.07, "isotope": "2H", "quadrupole_coupling_size_MHz": 0.189, "highest_NQR_line_MHz": 0.145}, "H2": {"Vzz_1e21_V_per_m2": 2.8, "asymmetry": 0.06, "isotope": "2H", "quadrupole_coupling_size_MHz": 0.194, "highest_NQR_line_MHz": 0.148}, "H3": {"Vzz_1e21_V_per_m2": 2.72, "asymmetry": 0.07, "isotope": "2H", "quadrupole_coupling_size_MHz": 0.188, "highest_NQR_line_MHz": 0.144}, "H4": {"Vzz_1e21_V_per_m2": 2.73, "asymmetry": 0.07, "isotope": "2H", "quadrupole_coupling_size_MHz": 0.189, "highest_NQR_line_MHz": 0.145}, "H5": {"Vzz_1e21_V_per_m2": 2.91, "asymmetry": 0.14, "isotope": "2H", "quadrupole_coupling_size_MHz": 0.201, "highest_NQR_line_MHz": 0.158}, "H6": {"Vzz_1e21_V_per_m2": 2.79, "asymmetry": 0.02, "isotope": "2H", "quadrupole_coupling_size_MHz": 0.193, "highest_NQR_line_MHz": 0.146}, "H7": {"Vzz_1e21_V_per_m2": 2.9, "asymmetry": 0.05, "isotope": "2H", "quadrupole_coupling_size_MHz": 0.2, "highest_NQR_line_MHz": 0.153}, "H8": {"Vzz_1e21_V_per_m2": 2.78, "asymmetry": 0.02, "isotope": "2H", "quadrupole_coupling_size_MHz": 0.192, "highest_NQR_line_MHz": 0.145}, "H9": {"Vzz_1e21_V_per_m2": 2.79, "asymmetry": 0.02, "isotope": "2H", "quadrupole_coupling_size_MHz": 0.193, "highest_NQR_line_MHz": 0.146}, "H10": {"Vzz_1e21_V_per_m2": 2.86, "asymmetry": 0.05, "isotope": "2H", "quadrupole_coupling_size_MHz": 0.198, "highest_NQR_line_MHz": 0.151}, "H11": {"Vzz_1e21_V_per_m2": 2.71, "asymmetry": 0.09, "isotope": "2H", "quadrupole_coupling_size_MHz": 0.187, "highest_NQR_line_MHz": 0.145}, "H12": {"Vzz_1e21_V_per_m2": 2.84, "asymmetry": 0.07, "isotope": "2H", "quadrupole_coupling_size_MHz": 0.196, "highest_NQR_line_MHz": 0.151}, "H13": {"Vzz_1e21_V_per_m2": 2.8, "asymmetry": 0.1, "isotope": "2H", "quadrupole_coupling_size_MHz": 0.193, "highest_NQR_line_MHz": 0.15}, "H14": {"Vzz_1e21_V_per_m2": 2.9, "asymmetry": 0.07, "isotope": "2H", "quadrupole_coupling_size_MHz": 0.201, "highest_NQR_line_MHz": 0.154}, "H15": {"Vzz_1e21_V_per_m2": 2.67, "asymmetry": 0.09, "isotope": "2H", "quadrupole_coupling_size_MHz": 0.184, "highest_NQR_line_MHz": 0.142}, "O1": {"Vzz_1e21_V_per_m2": -14.3, "asymmetry": 0.2, "isotope": "17O", "quadrupole_coupling_size_MHz": 8.88, "highest_NQR_line_MHz": 2.64}, "O2": {"Vzz_1e21_V_per_m2": 15.1, "asymmetry": 0.32, "isotope": "17O", "quadrupole_coupling_size_MHz": 9.32, "highest_NQR_line_MHz": 2.74}, "O3": {"Vzz_1e21_V_per_m2": -17.9, "asymmetry": 0.21, "isotope": "17O", "quadrupole_coupling_size_MHz": 11.1, "highest_NQR_line_MHz": 3.29}, "O4": {"Vzz_1e21_V_per_m2": 17.2, "asymmetry": 0.72, "isotope": "17O", "quadrupole_coupling_size_MHz": 10.6, "highest_NQR_line_MHz": 2.95}, "N1": {"Vzz_1e21_V_per_m2": -12.5, "asymmetry": 0.09, "isotope": "14N", "quadrupole_coupling_size_MHz": 6.17, "highest_NQR_line_MHz": 4.77}, "N2": {"Vzz_1e21_V_per_m2": 5.82, "asymmetry": 0.98, "isotope": "14N", "quadrupole_coupling_size_MHz": 2.87, "highest_NQR_line_MHz": 2.86}, "Cl": {"Vzz_1e21_V_per_m2": 35.3, "asymmetry": 0.01, "Vzz_axis": "towards a neighbouring C", "isotope": "35Cl", "quadrupole_coupling_size_MHz": 69.7, "highest_NQR_line_MHz": 34.8}}}, "structure": {"cell": {"a": 8.307, "b": 8.844, "c": 9.46, "alpha": 107.67, "beta": 99.94, "gamma": 96.14}, "sites": [["C", "2i", -0.001, 0.0127, 0.2535], ["C", "2i", 0.0142, 0.8178, 0.6751], ["C", "2i", 0.048, 0.2596, 0.9466], ["C", "2i", 0.0919, 0.0899, 0.8989], ["C", "2i", 0.1301, 0.5898, 0.6821], ["C", "2i", 0.2609, 0.5425, 0.7836], ["C", "2i", 0.3013, 0.9227, 0.5184], ["C", "2i", 0.3237, 0.7707, 0.4335], ["C", "2i", 0.3988, 1.0003, 0.6657], ["C", "2i", 0.445, 0.6967, 0.4922], ["C", "2i", 0.458, 0.2264, 0.3624], ["C", "2i", 0.481, 0.2352, 0.8812], ["C", "2i", 0.4817, 0.076, 0.2751], ["H", "2i", 0.0088, 0.5167, 0.6612], ["H", "2i", 0.047, 0.3144, 0.8583], ["H", "2i", 0.0744, 0.7485, 0.0262], ["H", "2i", 0.1613, 0.5799, 0.573], ["H", "2i", 0.1856, 0.1241, 0.5139], ["H", "2i", 0.23, 0.5536, 0.8936], ["H", "2i", 0.2468, 0.7139, 0.3207], ["H", "2i", 0.2699, 0.4169, 0.728], ["H", "2i", 0.3816, 0.6164, 0.8023], ["H", "2i", 0.3612, 0.2812, 0.3153], ["H", "2i", 0.3914, 0.752, 0.1342], ["H", "2i", 0.4041, 0.0194, 0.1626], ["H", "2i", 0.4448, 0.3529, 0.9191], ["H", "2i", 0.4647, 0.5803, 0.4237], ["H", "2i", 0.4696, 0.1747, 0.9648], ["O", "2i", 0.0665, 0.2608, 0.4533], ["O", "2i", 0.1181, 0.7569, 0.7572], ["O", "2i", 0.1899, 0.0473, 0.9843], ["O", "2i", 0.3694, 0.1485, 0.7396], ["N", "2i", 0.0981, 0.9377, 0.3233], ["N", "2i", 0.1885, 1.0053, 0.4584], ["Cl", "2i", 0.1898, 0.3924, 0.1131]], "relaxed_in": "r²SCAN+rVV10", "starting_structure": "a measured one from the Crystallography Open Database"}, "ground_state": {"method": "r²SCAN+rVV10", "program": "dft", "energy_above_hull_meV_per_atom": 285, "magnetic_order": "none"}, "notes_on_the_results": {"notes": ["By Löwdin's projections, Cl's p orbital along the axis of Vzz holds 1.29 electrons, and the two across it 1.96 each on average. These counts move charge from anions to cations, so they compare only between sites with like neighbours, and to about 0.03 electron. In our tests such counts followed large changes of a gradient, but not always those of about 10%.", "Where the asymmetry is near 1, Vzz's sign and axis say little.", "The remaining notes are on the crystal's structure and ground state.", "Its volume ends 9% smaller than in the measured structure from which it began. The calculation leaves out thermal and zero-point expansion.", "In our tests on crystals of molecules, so narrow a gap in r²SCAN+rVV10 was typically 25 to 40% narrower than HSE06's, which may itself be too narrow."]}, "run_times": {"this_property": ["r²SCAN+rVV10 single point with electric field gradients (70 atoms, 80 k-points): 38 s on 16 vCPUs (AMD EPYC).", "r²SCAN+rVV10 single point (70 atoms, 80 k-points): 49 s on 16 vCPUs (AMD EPYC).", "Together these used 23 vCPU-minutes."]}}